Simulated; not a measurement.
{"fragment": "RhCl2", "formula": "RhCl2", "covered_by": "P*, 4 in the cell, or 3.7 a nm²", "face": "Rh(211)", "about": "Part of a network of reactions for the thermal atomic layer deposition of Rh on itself. The slab was cut from the crystal at rev-vdW-DF2's lattice (a = 3.811 Å), and is 8.4 Å thick, with its lowest 50% of atoms held. It has (111) terraces three atoms wide, between (100) steps. In rev-vdW-DF2's tests of this slab with Cl, CO and an adatom, a finer k-mesh than the energies' moved an energy of adsorption by up to 0.02 eV (1.3%), a wider cell (where the site was the same) by 0.006 eV (0.4%), and more held layers by 0.03 eV (1.7%), where the percentages are of those energies' mean size. The clean slab has no moment in rev-vdW-DF2, but r²SCAN+rVV10 has a magnetic state that is 2 meV an atom lower, which isn't used.", "method": "Plane-wave PAW DFT in our DFT code. rev-vdW-DF2 made the structures and vibrations, from starts that learned potentials proposed, and r²SCAN+rVV10, optB88-vdW and RPBE are single points on those structures. optB88-vdW is close kin to rev-vdW-DF2, so their agreement shows little. RPBE has no dispersion, so it binds large fragments too weakly, to the slab and to each other. A star marks what is adsorbed. Energies are electronic, with no zero-point energy unless they say so. PET-MAD ran with D3 dispersion. The slab is Rh72, with its lowest 36 atoms held, in a cell of 1.07 nm² by 22.5 Å, with a dipole correction. Its k-mesh is 2×2 shifted for structures and 3×3 for energies, which are extrapolated from a Gaussian smearing of 0.2 eV. Each energy had a search for lower electronic states. rev-vdW-DF2's also tested for a magnet, and the other methods have spin only where it found one. In a bond or a structure the slab's atoms are marked (s) and the layer's (l), and z is from the slab's highest atom under the layer alone. Atoms count as bonded within 1.22 times the sum of their covalent radii plus 0.1 Å, and hollows of different stacking aren't told apart. Wavenumbers are with the slab held still, so by the reduced mass the stretch of a bond to one of its atoms is too low, by up to about half where that atom is much the lighter. The layer is held still too, so the stretch of a heavy atom's bond to one of its light atoms can be several times too low. The layer serves as the surface. Its atoms stay near their places in the lowest arrangement found in which all touch the slab, and none of the slab's moves by over about 1.8 Å. Each energy is taken against that layer alone. Whatever the equation names is added to the whole layer. Whether such a layer would form, or last at a process's temperature, isn't tested here.", "the_layer_alone_in_rev-vdW-DF2": {"copies_by_their_bonds": {"P to 5 Rh": 3, "P to 3 Rh": 1}}, "known_errors": ["Against 9 binding energies of H, O and small molecules on Ru, Rh and Ir, derived from measurements, the mean absolute error was 0.33 eV (29% of the mean size) in rev-vdW-DF2, 0.49 (43%) in r²SCAN+rVV10, 0.33 (29%) in optB88-vdW and 0.29 (25%) in RPBE. In rev-vdW-DF2, all of them were too strong. RPBE's error is mostly that of NH₃ and two alkanes, which it binds too weakly or not at all. In rev-vdW-DF2, 7 differences between them of over 0.2 eV (0.61 on average) were 25% off, and 100% had the right sign. So rev-vdW-DF2 missed our pass mark (0.2 eV and 25%, with differences under 50% off and 85% right in sign). Trends between faces are barely tested. No measured case had a halogen, a precursor or a large ligand, or was on Mo or a compound.", "In all 26 whole reactions that were checked against tabulated enthalpies (of metal halides, carbonyls and RuO₄), all four methods put the way from the gaseous precursor to the film too far uphill, by a mean 1.6 to 1.9 eV a molecule (47% to 57% of the mean size). Their spread doesn't show this error, and how it's shared among the steps is unknown.", "That check is of clean faces. Among spectators only two values were checked, water's binding among O on Ru and CO's barrier to burning among O on Rh (with 0.44 of a layer, against the measured 0.5), and the mean absolute error was 0.18 eV (20% of the mean size) in rev-vdW-DF2, 0.33 (37%) in r²SCAN+rVV10, 0.18 (21%) in optB88-vdW and 0.27 (30%) in RPBE. These are too few for a pass.", "A lower arrangement may exist. A fragment that is no step's reactant has seldom had such a start.", "Of 161 random states and tops on covered faces, a search twice as long from another seed found one lower by over 0.1 eV for 29 (18%), by 1.12 eV at most, and only a higher one for 25. It found one for 1 of the 2 that had none.", "In 14 random cases with no spin in the narrower cells, VASP's r²SCAN+rVV10 gave the saddles' heights over their two ends within 0.008 eV of this program's on average (1.0% of their mean size), and 0.04 eV at worst."], "search": "The learned potential PET-MAD relaxed 112 starts, and then 64 changes to the lowest. Another learned potential relaxed the lowest again, with more starts. DFT relaxed 5 of the proposed structures.", "reaction": "Rh(solid) + 2 HCl(g) → RhCl2* + H2(g)", "its_energy_eV": {"covered": {"rev-vdW-DF2": -1.69, "r²SCAN+rVV10": -1.95, "optB88-vdW": -1.69, "RPBE": -0.57, "range": "1.38 eV, 94% of their mean size (0.26 eV without RPBE)", "signs": "agree"}, "clean": {"rev-vdW-DF2": -2.42, "r²SCAN+rVV10": -2.8, "optB88-vdW": -2.48, "RPBE": -1.46}}, "rise_from_the_clean_face_eV": {"rev-vdW-DF2": 0.72, "r²SCAN+rVV10": 0.86, "optB88-vdW": 0.79, "RPBE": 0.89, "range": "0.17 eV, 21% of their mean size (0.14 eV without RPBE)", "signs": "agree"}, "in_rev-vdW-DF2": {"bonded": "Rh to 2 P and 5 Rh; Cl to 1 Rh; Cl to 2 Rh", "bonded_on_the_clean_face": "Rh to 5 Rh; Cl to 1 Rh; Cl to 2 Rh", "bonds_to_the_slab_Å": {"Rh1–P(l)": [2.49, 2.82], "Rh1–Rh(s)": [2.66, 2.7, 2.7, 2.77, 2.79], "Cl2–Rh(s)": [2.41], "Cl3–Rh(s)": [2.46, 2.46]}, "own_bonds_Å": {"Rh1–Cl2": 2.44, "Rh1–Cl3": 2.49}, "bader_charge_e": -0.53, "bader_charges_e": {"Rh1": 0.25, "Cl2": -0.41, "Cl3": -0.38}, "work_function_eV": {"the_layer_alone": 5.29, "with_it": 5.33}, "wavenumbers_cm-1": "68 75 101 121 127 146 167 219 240", "structure_Å": "Rh1 0.00 0.00 0.78; Cl2 0.96 2.06 1.67; Cl3 -1.45 -1.61 2.01; Rh(s) -1.12 0.94 -1.57; Rh(s) 0.95 -0.75 -1.60; Rh(s) 1.31 1.84 -0.70; Rh(s) -2.54 -0.80 -0.04; Rh(s) -0.46 -2.53 -0.05; P(l) 1.78 -1.69 0.36; P(l) -2.24 1.65 0.33"}, "run_times": ["a search for a fragment's layers with the learned potential PET-MAD (97 atoms): 4,786 s on 16 vCPUs (AMD EPYC).", "anneals by molecular dynamics, and relaxations with a learned potential, and not DFT (76 atoms): 78 s on one shared H100.", "relaxations with a learned potential, and not DFT, 2 runs (76 to 79 atoms): 1 to 16 s each on one shared H100.", "rev-vdW-DF2 relaxation of a slab in our DFT code, 9 runs (76 to 79 atoms): 58 to 311 s each on 16 vCPUs (AMD EPYC, Intel Xeon).", "rev-vdW-DF2 single point on a slab in our DFT code, with a search for lower electronic states, 5 runs (76 to 79 atoms): 25 to 549 s each on 16 vCPUs (AMD EPYC, Intel Xeon).", "a search for a fragment's poses with the learned potential PET-MAD (79 atoms): 743 s on 16 vCPUs (Intel Xeon).", "r²SCAN+rVV10 single point on a slab in our DFT code, with a search for lower electronic states, 2 runs (76 to 79 atoms): 151 to 221 s each on 16 vCPUs (AMD EPYC, Intel Xeon).", "optB88-vdW single point on a slab in our DFT code, with a search for lower electronic states, 2 runs (76 to 79 atoms): 37 to 96 s each on 16 vCPUs (AMD EPYC, Intel Xeon).", "RPBE single point on a slab in our DFT code, with a search for lower electronic states, 2 runs (76 to 79 atoms): 44 to 89 s each on 16 vCPUs (AMD EPYC, Intel Xeon).", "rev-vdW-DF2 force constants of an adsorbate by finite differences in our DFT code (79 atoms): 275 s on 16 vCPUs (AMD EPYC)."]}